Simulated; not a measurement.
{"formula": "Ga4AsP3", "space_group": "P-43m", "property": "point defect", "of": {"defect": "C on P's site"}, "method": {"name": "HSE06 supercell at one k-point, with the atoms held where r²SCAN left them after a search in PBEsol, and corrected for its size", "program": "VASP 6.6.1, with our DFT code for the band gap and the permittivities, and pydefect 0.10.1 for the correction", "known_error": "Only two deep acceptors' levels were checked, which were 0.06 and 0.13 eV deeper than measured."}, "notes": ["Charges from +1 to −1 were calculated, in a supercell of 48 atoms whose images lie 9.5 Å apart. There, at one mean-value k-point, away from Γ, VASP relaxed eight defect structures with PBEsol, and then, with r²SCAN, the best at each charge that the defect held. A relaxation stops, often at its first step in the second functional, once it is predicted to gain under 4 meV more in the first or 8 meV in the second, and that gain is counted. One that runs out of steps may have up to 50 meV left. The size correction (after Kumagai and Oba) uses a static permittivity of 11.8.", "Only the nearest neighbours are listed, so longer bonds may be left out.", "A shallow level's depth isn't the hybrid's own, since the model takes its mass and permittivity from the study in r²SCAN.", "The remaining notes are on the crystal's structure and ground state.", "The gap in r²SCAN is typically 20 to 30% too narrow, by our tests."], "caution": "Some of these results are doubtful; see the notes after them.", "structure": {"cell": {"a": 5.505}, "sites": [["Ga", "4e", 0.2542, 0.2542, 0.2542], ["As", "1a", 0, 0, 0], ["P", "3c", 0, 0.5, 0.5]], "relaxed_in": "r²SCAN", "starting_structure": "an ordered model of a disordered alloy, made by putting other elements into a structure from the Materials Project or the Crystallography Open Database and relaxing it with the learned potential PET-OMat"}, "values": {"host_band_gap_eV": 1.94, "stable_charges": [0, -1], "transition_levels": [{"charges": "0/-1", "above_valence_band_eV": 0.05, "below_conduction_band_eV": 1.89, "kind": "shallow acceptor"}]}, "ground_state": {"method": "r²SCAN", "program": "our DFT code", "energy_above_hull_meV_per_atom": 6, "magnetic_order": "none"}, "notes_on_the_results": {"notes": ["VASP then ran HSE06 on two of the defect's structures and on the perfect cell, with the atoms held. Those are the states that were stable in r²SCAN or might become so, and the hybrid hasn't tested any other charge. The valence-band top is the perfect cell's highest level, moved by r²SCAN's step from its k-point to the true top, and the gap of 1.9 eV is HSE06's by our DFT code.", "As the Fermi level rises through the gap, the defect's charge goes from 0 to −1. (0/−1) is shallow: no deeper state of its hole was found, and a hydrogen-like model with a calculated band mass of 0.53 free-electron masses binds it by roughly 0.051 eV. No positive state was found to be stable in the gap.", "Counting from the valence-band top, the study from r²SCAN's energies, in the same gap, has (0/−1) shallow, about 0.051 eV from the valence-band top by a hydrogen-like model.", "At a charge of −1, it has 4 Ga at 2.04 Å, where P had 4 Ga at 2.37 Å.", "In HSE06 some of the charge is in a band at a charge of 0, so that state is left out.", "These further numbers aren't settled. A state at a charge of 0 isn't counted, since some of the charge is in a band. If it is counted, then by HSE06's own states, at 0 and −1, (0/−1) lies 0.30 eV inside the valence band. The energy of so spread a hole depends on the cell. At its one k-point, the perfect crystal's highest filled level lies 0.69 eV below the valence-band top, and the hole gains up to 0.13 eV by exchange with itself."]}, "run_times": {"this_property": ["Our DFT code, r²SCAN single point (8 atoms, 54 k-points): 8 s on 4 vCPUs (AMD EPYC).", "Our DFT code, HSE06 single point with band energies (8 atoms, 54 k-points, bands at 1 k-point): 14 s on 16 vCPUs (AMD EPYC).", "Our DFT code, r²SCAN single point with band energies (8 atoms, 108 k-points, bands at 4 k-points): 9 s on 4 vCPUs (AMD EPYC).", "Our DFT code, r²SCAN DFPT Γ-point phonons, permittivity and Born charges with their ground state (8 atoms, 5×5×5 k-mesh, 7×7×7 k-mesh for the density and further k-points of its own for the field's response): 32 s on 16 vCPUs (AMD EPYC).", "pydefect, finite-size charge corrections, 8 runs: 2 to 3 s each on 4 vCPUs, summing to 18 s.", "Its runs, timed or not, include those on the perfect crystal, and the semilocal search for the defect's structures."]}}